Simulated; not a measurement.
{"fragment": "H", "formula": "H", "covered_by": "(EtCp)*, 4 in the cell, or 2.5 a nm²", "abbreviations": {"EtCp": "ethylcyclopentadienyl, C7H9"}, "face": "Ir(111)", "about": "Part of a network of reactions for the thermal atomic layer deposition of Ir on itself. The slab was cut from the crystal at rev-vdW-DF2's lattice (a = 3.859 Å), and is 11.1 Å thick, with its lowest 67% of atoms held. In rev-vdW-DF2's tests of this slab with Cl, CO and an adatom, a finer k-mesh than the energies' moved an energy of adsorption by up to 0.02 eV (1.0%), a wider cell (where the site was the same) by 0.05 eV (2.3%), and more held layers by 0.06 eV (2.9%), where the percentages are of those energies' mean size.", "method": "Plane-wave PAW DFT in our DFT code. rev-vdW-DF2 made the structures and vibrations, from starts that learned potentials proposed, and r²SCAN+rVV10, optB88-vdW and RPBE are single points on those structures. optB88-vdW is close kin to rev-vdW-DF2, so their agreement shows little. RPBE has no dispersion, so it binds large fragments too weakly, to the slab and to each other. A star marks what is adsorbed. Energies are electronic, with no zero-point energy unless they say so. PET-MAD ran with D3 dispersion. The slab is Ir150, with its lowest 100 atoms held, in a cell of 1.61 nm² by 30 Å, with a dipole correction. Its k-mesh is 2×2 shifted for structures and 3×3 shifted for energies, which are extrapolated from a Gaussian smearing of 0.2 eV. Each energy had a search for lower electronic states. rev-vdW-DF2's also tested for a magnet, and the other methods have spin only where it found one. In a bond or a structure the slab's atoms are marked (s) and the layer's (l), and z is from the slab's highest atom under the layer alone. Atoms count as bonded within 1.22 times the sum of their covalent radii plus 0.1 Å, and hollows of different stacking aren't told apart. Wavenumbers are with the slab held still, so by the reduced mass the stretch of a bond to one of its atoms is too low, by up to about half where that atom is much the lighter. The layer is held still too, so the stretch of a heavy atom's bond to one of its light atoms can be several times too low. The layer's copies are spectators, and whatever the equation names is added to them. Every structure has that same count, which stay whole on the slab but are arranged anew, and its energy is taken against the layer alone, as its own search arranged it, which needn't be the lowest way. What is added can squeeze the spectators into the rest of a small cell, which can cost more than on a wide face at this coverage. Only a metal atom that is added, bare or in a complex, may bond to spectators, and not if one of its ligands is their like. Any other bond to one counts as another species, and so as another step. Whether such a layer would form, or last at a process's temperature, isn't tested here.", "the_layer_alone_in_rev-vdW-DF2": {"copies_by_their_bonds": {"C to 1 Ir (×5)": 4}}, "known_errors": ["Against 9 binding energies of H, O and small molecules on Ru, Rh and Ir, derived from measurements, the mean absolute error was 0.33 eV (29% of the mean size) in rev-vdW-DF2, 0.49 (43%) in r²SCAN+rVV10, 0.33 (29%) in optB88-vdW and 0.29 (25%) in RPBE. In rev-vdW-DF2, all of them were too strong. RPBE's error is mostly that of NH₃ and two alkanes, which it binds too weakly or not at all. In rev-vdW-DF2, 7 differences between them of over 0.2 eV (0.61 on average) were 25% off, and 100% had the right sign. So rev-vdW-DF2 missed our pass mark (0.2 eV and 25%, with differences under 50% off and 85% right in sign). Trends between faces are barely tested. No measured case had a halogen, a precursor or a large ligand, or was on Mo or a compound.", "That check is of clean faces. Among spectators only two values were checked, water's binding among O on Ru and CO's barrier to burning among O on Rh (with 0.44 of a layer, against the measured 0.5), and the mean absolute error was 0.18 eV (20% of the mean size) in rev-vdW-DF2, 0.33 (37%) in r²SCAN+rVV10, 0.18 (21%) in optB88-vdW and 0.27 (30%) in RPBE. These are too few for a pass.", "A lower arrangement may exist. A fragment that is no step's reactant has seldom had such a start.", "Of 161 random states and tops on covered faces, a search twice as long from another seed found one lower by over 0.1 eV for 29 (18%), by 1.12 eV at most, and only a higher one for 25. It found one for 1 of the 2 that had none.", "In 14 random cases with no spin in the narrower cells, VASP's r²SCAN+rVV10 gave the saddles' heights over their two ends within 0.008 eV of this program's on average (1.0% of their mean size), and 0.04 eV at worst."], "search": "The learned potential PET-MAD relaxed 56 starts, and then 32 changes to the lowest. Another learned potential relaxed the lowest again. DFT relaxed 4 of the proposed structures.", "reaction": "0.5 H2(g) → H*", "its_energy_eV": {"covered": {"rev-vdW-DF2": -0.43, "r²SCAN+rVV10": -0.56, "optB88-vdW": -0.38, "RPBE": -0.23, "range": "0.33 eV, 83% of their mean size (0.18 eV without RPBE)", "signs": "agree"}, "clean": {"rev-vdW-DF2": -0.5, "r²SCAN+rVV10": -0.62, "optB88-vdW": -0.47, "RPBE": -0.37}}, "rise_from_the_clean_face_eV": {"rev-vdW-DF2": 0.07, "r²SCAN+rVV10": 0.06, "optB88-vdW": 0.09, "RPBE": 0.14, "range": "0.08 eV, of values near zero (0.03 eV without RPBE)", "signs": "agree"}, "in_rev-vdW-DF2": {"bonded": "H to 1 Ir", "bonded_on_the_clean_face": "H to 1 Ir", "bonds_to_the_slab_Å": {"H1–Ir(s)": [1.6]}, "bader_charge_e": -0.13, "work_function_eV": {"the_layer_alone": 3.64, "with_it": 3.69}, "wavenumbers_cm-1": "498 606 2085", "to_the_nearest_spectators_Å": ["H1–H(l) 2.11", "H1–H(l) 2.23", "H1–H(l) 2.50"], "structure_Å": "H1 0.00 0.00 1.40; Ir(s) 0.03 0.13 -0.20; H(l) -1.42 1.18 2.43; H(l) 1.73 0.91 2.47; H(l) 1.36 -1.80 2.48"}, "notes": ["Some of the clean face's values are from a cell of another width."], "run_times": ["a search for a fragment's layers with the learned potential PET-MAD (262 atoms): 4,219 s on 16 vCPUs (AMD EPYC).", "anneals by molecular dynamics, and relaxations with a learned potential, and not DFT (214 atoms): 153 s on one shared H100.", "relaxations with a learned potential, and not DFT, 2 runs (214 to 215 atoms): 1 to 2 s each on one shared H100.", "rev-vdW-DF2 relaxation of a slab in our DFT code, 9 runs (214 to 215 atoms): 305 to 628 s each on 16 vCPUs (AMD EPYC, Intel Xeon).", "rev-vdW-DF2 single point on a slab in our DFT code, with a search for lower electronic states, 3 runs (214 to 215 atoms): 848 to 2,264 s each on 32 vCPUs (AMD EPYC, Intel Xeon).", "a search for a fragment's poses with the learned potential PET-MAD (151 atoms): 114 s on 16 vCPUs (AMD EPYC).", "a search for a fragment's poses among spectators with the learned potential PET-MAD (215 atoms): 550 s on 16 vCPUs (Intel Xeon).", "r²SCAN+rVV10 single point on a slab in our DFT code, with a search for lower electronic states, 2 runs (214 to 215 atoms): 522 to 1,256 s each on 32 vCPUs (AMD EPYC, Intel Xeon).", "optB88-vdW single point on a slab in our DFT code, with a search for lower electronic states, 2 runs (214 to 215 atoms): 242 to 365 s each on 32 vCPUs (Intel Xeon).", "RPBE single point on a slab in our DFT code, with a search for lower electronic states, 2 runs (214 to 215 atoms): 206 to 519 s each on 32 vCPUs (Intel Xeon).", "rev-vdW-DF2 single point on a slab in our DFT code, with a search for lower electronic states (214 atoms): 188 s on 16 vCPUs (Intel Xeon).", "rev-vdW-DF2 force constants of an adsorbate by finite differences in our DFT code (215 atoms): 402 s on 16 vCPUs (AMD EPYC)."]}